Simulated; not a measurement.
{"formula": "Sr2BiInSe5", "space_group": "Cmc2_1", "property": "surface energy and band edges", "of": {"face": "(1 0 0)", "termination": "Sr2BiInSe5, with Sr2BiInSe5 at 2.10 Å beneath it as cut"}, "method": {"name": "r²SCAN+rVV10 on a slab, with HSE06 for the band edges that are marked so", "program": "dft", "known_error": "In our tests on ten faces, ionisation energies were on average 0.4 eV off in HSE06 and 0.8 in r²SCAN, and up to 1.1 and 1.7 too low (MgO), and seven faces' affinities 0.3 and 0.4 eV off on average, and up to 0.9 and 1.2; the surface energy is untested."}, "notes": ["The cut breaks 10.0 Sr–Se (3.15 to 3.42 Å), 3.3 Bi–Se (2.88 to 3.03 Å) and 1.7 In–Se (2.60 Å) bonds per nm², for the two new faces together.", "The slab is bare and stoichiometric. A learned potential (PET-OMat) chose its cut and starting positions, from which r²SCAN+rVV10 relaxed it, with its middle held. A reconstruction may have been missed.", "The remaining notes are on the crystal's structure and ground state.", "With spin–orbit coupling a gap in r²SCAN+rVV10 is usually too narrow, so it needn't be nearer the real one than the gap without."], "caution": "Some of these results are doubtful; see the notes after them.", "values": {"surface_energy_J_per_m2": 0.79, "ionisation_energy_eV": 5.08, "electron_affinity_eV": 3.62, "ionisation_energy_hse06_eV": 5.23, "electron_affinity_hse06_eV": 3.43, "gap_at_face_eV": 1.46, "tensile_surface_stress_averaged_over_directions_N_per_m": 0.1, "outer_atoms_move_out_from_slab_middle_A": {"Se": {"least": -0.06, "greatest": 0.29}, "Sr": -0.34, "Bi": -0.14, "In": -0.2}}, "structure": {"cell": {"a": 4.209, "b": 18.587, "c": 12.927}, "sites": [["Sr", "4a", 0, 0.1114, 0], ["Sr", "4a", 0, 0.1281, 0.3684], ["Bi", "4a", 0, 0.216, 0.6588], ["In", "4a", 0, 0.4441, 0.2399], ["Se", "4a", 0, 0.045, 0.6226], ["Se", "4a", 0, 0.282, 0.0065], ["Se", "4a", 0, 0.3128, 0.3222], ["Se", "4a", 0, 0.3627, 0.6812], ["Se", "4a", 0, 0.494, 0.9143]], "relaxed_in": "r²SCAN+rVV10", "starting_structure": "a calculated one from the Alexandria database", "slab": {"atoms": 144, "thickness_A": 16.8, "surface_cell": {"a": 12.93, "b": 18.59, "gamma": 90.0}}}, "ground_state": {"method": "r²SCAN+rVV10", "program": "dft", "energy_above_hull_meV_per_atom": 0, "magnetic_order": "none"}, "notes_on_the_results": {"notes": ["The surface stress isn't converged with thickness: a thinner slab gives 0.3 N/m.", "The values leave out spin–orbit coupling, which takes the crystal's gap from 1.46 to 1.32 eV, and can move both band edges.", "Another cut of this face, which the learned potential puts about as low or lower, wasn't calculated to the end or failed a check.", "The remaining notes are on the crystal's structure and ground state.", "Spin–orbit coupling narrows the gap in r²SCAN+rVV10 little, if at all. In our tests on such compounds of Pb, Bi or Po, that gap was typically 20 to 30% narrower than HSE06's, which may itself be too wide."]}, "run_times": {"this_property": ["The learned potential PET-OMat, first guess at the structure, which DFT may not use (18 atoms): 10 s on 4 vCPUs (Intel Xeon).", "The learned potential PET-OMat, screening and relaxations of candidate slabs, 4 runs (at most 128 atoms): from 38 s (1 face) to 5.7 min (15 faces) on 16 vCPUs, summing to 9.5 min.", "r²SCAN+rVV10 relaxation in a fixed cell, 7 runs (cell with vacuum): from 20 s (36 atoms, 4 k-points, 6 steps) to 5.0 min (144 atoms, 2 k-points, 9 steps) on 16 vCPUs, summing to 16 min.", "r²SCAN+rVV10 single point, 21 runs: from 15 s (18 atoms, 70 k-points) to 9.1 min (144 atoms, 4 k-points, cell with vacuum) on 16 vCPUs, summing to 49 min.", "r²SCAN+rVV10 single point, 5 runs: from 16 s (36 atoms, 3 k-points, cell with vacuum) to 21 s (18 atoms, 48 k-points) on 4 vCPUs (AMD EPYC), summing to 87 s.", "r²SCAN+rVV10 single point with band energies, 3 runs (cell with vacuum): from 3.0 min (54 atoms, 10 k-points, bands at 21 k-points) to 13 min (144 atoms, 4 k-points, bands at 9 k-points) on 16 vCPUs (Intel Xeon), summing to 26 min.", "r²SCAN+rVV10 single point with band energies, 2 runs (18 atoms, bands at 1 k-point): 11 s (20 k-points) and 19 s (60 k-points) on 4 vCPUs (AMD EPYC).", "HSE06 single point with band energies (18 atoms, 60 k-points, bands at 1 k-point): 33 s on 32 vCPUs (AMD EPYC).", "HSE06 single point, 2 runs (cell with vacuum): 2.0 min (36 atoms, 3 k-points) and 3.8 min (90 atoms, 1 k-point) on 16 vCPUs (Intel Xeon).", "Together these used 29 vCPU-hours.", "These runs were for 7 cuts of its faces together."]}}